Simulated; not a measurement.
{"formula": "Cr3C2", "space_group": "Pnma", "property": "the elastic constants, and the bulk, shear and Young's moduli", "method": {"name": "small strains, starting from the crystal as relaxed in SCAN", "program": "VASP 6.6.1", "run_in": "SCAN", "as_run": ["VASP strained the relaxed crystal, in SCAN."], "in_general": "The cell is strained slightly along each independent direction, its atoms are relaxed, and the elastic constants are read from the stresses, in the ground state's own method and magnetic order. The moduli are Hill's means for a dense polycrystal at 0 K. They say how a perfect crystal gives at first, and nothing of when it yields or breaks. Our DFT code, VASP or ABINIT gives the forces and stresses, and our own scripts fit the constants to them. Outside our DFT code they also relax the atoms, and they correct VASP's stress for its cutoff."}, "notes": ["VASP strained the relaxed crystal, in SCAN."], "values": {"bulk_modulus_in_GPa": 244, "shear_modulus_in_GPa": 171, "Young's_modulus_in_GPa": 416}, "structure": {"cell": {"a": 5.537, "b": 2.785, "c": 11.454}, "sites": [["Cr", "4c", 0.0219, 0.25, 0.0965], ["Cr", "4c", 0.1837, 0.25, 0.727], ["Cr", "4c", 0.3676, 0.25, 0.9301], ["C", "4c", 0.093, 0.25, 0.2938], ["C", "4c", 0.2348, 0.25, 0.546]], "relaxed_in": "SCAN", "starting_structure": "a measured one from the Crystallography Open Database"}, "notes_on_the_results": {"notes": ["Elastic constants in GPa (atoms relaxed under strains of about 2%, x along a and y in the plane of a and b): C₁₁ = 367, C₁₂ = 148, C₁₃ = 153, C₂₂ = 571, C₂₃ = 128, C₃₃ = 421, C₄₄ = 212, C₅₅ = 137, C₆₆ = 227.", "A polycrystal, by Hill's mean: bulk modulus 244 GPa, shear modulus 171 GPa, Young's modulus 416 GPa, Poisson's ratio 0.22."]}, "run_times": {"this_calculation": ["VASP, SCAN single point, 2 runs (20 atoms, spin-polarised): 30 min (128 k-points, light settings) and 37 min (252 k-points) on 16 vCPUs.", "The learned potential PET-OMat, finite-difference Hessian to precondition DFT's relaxation, 7 runs (20 atoms): 20 to 24 s each on 4 vCPUs (AMD EPYC), summing to 2.6 min.", "VASP, SCAN relaxation in a fixed cell for the elastic constants, 7 runs (20 atoms, 1,155 k-points, spin-polarised): from 2.9 h to 6.5 h (both of those: 5 steps) on 32 vCPUs, summing to 36 h.", "Together these used 1162 vCPU-hours."]}}